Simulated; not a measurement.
{"formula": "C16H24Cl4N2Pd", "space_group": "C2", "property": "Bader charges", "method": {"name": "r²SCAN+rVV10, with Bader's analysis of the density", "program": "our DFT code", "known_error": "In our tests on over 100 crystals, our DFT code's and VASP's mean charges of an element differed by 0.01 e in the median, and by about 0.3 e at most, in perchlorates, where our DFT code's match a calculation with all the electrons."}, "notes": ["Sites are numbered by element in the order of the structure's list, and are given only where an element's atoms differ by 0.05 e or more.", "A Bader charge is not an oxidation state: in a salt it's usually smaller, and in an alloy it also counts how the atoms share the space.", "Our own script averages the atoms' charges, and gives any maximum of the density on a bond between two like atoms of a non-metal or metalloid to those atoms.", "The remaining notes are on the crystal's structure and ground state.", "In a crystal of molecules, the gap in r²SCAN+rVV10 was typically 35 to 45% narrower than by G₀W₀ in our tests."], "values": {"mean_charges_e": {"N": -1.11, "H": 0.16, "Pd": 0.64, "C": 0.01, "Cl": -0.56}, "charges_of_unlike_sites_e": {"H1": 0.05, "H2": 0.07, "H3": 0.04, "H4": 0.48, "H5": 0.04, "H6": 0.07, "H7": 0.48, "H8": 0.05, "H9": 0.02, "H10": 0.06, "H11": 0.03, "H12": 0.48, "C1": -0.04, "C2": 0.32, "C3": -0.05, "C4": -0.04, "C5": -0.02, "C6": -0.03, "C7": -0.05, "C8": -0.04}, "mean_basin_volumes_Å3": {"N": 12.2, "H": 5.9, "Pd": 21.8, "C": 10.8, "Cl": 29.9}}, "structure": {"cell": {"a": 10.789, "b": 7.122, "c": 13.007, "beta": 95.74}, "sites": [["N", "4c", 0.1476, -0.0008, 0.1232], ["H", "4c", -0.0015, 0.2049, 0.3379], ["H", "4c", 0.0233, 0.9527, 0.2316], ["H", "4c", 0.0452, 0.7896, 0.5963], ["H", "4c", 0.0887, 0.1066, 0.0964], ["H", "4c", 0.0851, 0.4517, 0.4593], ["H", "4c", 0.1305, 0.542, 0.7155], ["H", "4c", 0.1292, 0.8875, 0.0736], ["H", "4c", 0.1307, 0.652, 0.211], ["H", "4c", 0.1548, 0.7284, 0.3411], ["H", "4c", 0.1877, 0.9955, 0.5084], ["H", "4c", 0.2248, 0.2515, 0.7403], ["H", "4c", 0.2378, 0.042, 0.1166], ["Pd", "2a", 0, 0.4986, 0], ["C", "4c", 0.0986, 0.223, 0.3531], ["C", "4c", 0.1245, 0.953, 0.2325], ["C", "4c", 0.1453, 0.7705, 0.6099], ["C", "4c", 0.147, 0.3612, 0.4211], ["C", "4c", 0.1747, 0.7593, 0.2624], ["C", "4c", 0.1779, 0.1062, 0.3038], ["C", "4c", 0.1934, 0.6306, 0.6769], ["C", "4c", 0.2248, 0.8859, 0.5604], ["Cl", "4c", 0.0919, 0.2688, 0.9082], ["Cl", "4c", 0.1035, 0.7301, 0.918]], "relaxed_in": "r²SCAN+rVV10", "starting_structure": "a measured one from the Crystallography Open Database"}, "ground_state": {"method": "r²SCAN+rVV10", "program": "our DFT code", "energy_above_hull_meV_per_atom": 103, "magnetic_order": "none"}, "notes_on_the_results": {"notes": ["The basins leave out 3% of the cell, where the density is under 0.001 electrons per bohr³.", "The remaining notes are on the crystal's structure and ground state.", "Its volume ends 7% smaller than in the measured structure from which it began. The calculation leaves out thermal and zero-point expansion."]}, "run_times": {"this_property": ["Our DFT code, r²SCAN+rVV10 single point with Bader charges (47 atoms, 96 k-points): 28 s on 16 vCPUs (AMD EPYC)."]}}